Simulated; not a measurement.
{"formula": "Sr2FeTaO6", "space_group": "P2_1/c", "property": "a calculation that gave no result", "of": {"calculation": "a search for hops in a learned potential", "settings": {"ion": "O", "by": "interstitial"}}, "method": {"name": "a search for hops in a learned potential, for the crystal as relaxed in r²SCAN+U (U = 2.5 eV on Fe)", "program": "UPET 0.3.1, and the DFT code"}, "notes": ["The remaining notes are on the crystal's structure and ground state.", "In our tests on oxides, the gap in r²SCAN with a U missed measured ones by 0.5 eV on average, and was about as often too wide as too narrow.", "r²SCAN+U can choose the wrong magnetic order, or give one to a crystal that really has none."], "structure": {"cell": {"a": 5.634, "b": 5.613, "c": 9.724, "beta": 125.41}, "sites": [["Sr", "4e", 0.2473, 0.0087, 0.7497], ["Fe", "2a", 0, 0, 0], ["Ta", "2d", 0.5, 0, 0.5], ["O", "4e", 0.2141, 0.2343, 0.4748], ["O", "4e", 0.2408, 0.7386, 0.4746], ["O", "4e", 0.3012, 0.0034, 0.2525]], "relaxed_in": "r²SCAN+U (U = 2.5 eV on Fe)", "starting_structure": "a calculated one from the Materials Project"}, "ground_state": {"method": "r²SCAN+U", "program": "dft", "energy_above_hull_meV_per_atom": 0, "magnetic_order": "antiferromagnetic"}, "notes_on_the_results": {"notes": ["No barrier is given for interstitial O, since the search in the learned potential failed to reach the saddle of a hop that may decide the barrier. So DFT had no sound path to calculate. The search ran in the learned potential PET-OMat, in a supercell of 80 atoms that repeats every 11.2 Å, with the crystal's lattice held. The interstitial and its saddles were then relaxed again in a cell of 320 atoms (15.9 Å), whose energies are given. The potential has no notion of charge. The interstitial can rest in several forms. Form A is at (0.57, 0.16, 0.01), with 1 Ta at 2.03 Å and 1 O at 1.47 Å. Form B, which is 0.02 eV higher, is at (0.55, 0.37, 0.20), with 1 Ta at 2.03 Å and 1 O at 1.47 Å. Form C, which is 0.02 eV higher, is at (0.84, 0.30, 0.14), with 1 Ta at 2.03 Å and 1 O at 1.47 Å. Form D, which is 0.02 eV higher, is at (0.16, 0.20, 0.36), with 1 Ta at 2.03 Å and 1 O at 1.47 Å. Energies are counted from the interstitial's lowest form. The interstitial's lowest hops are one from form A to form C, in which 2 atoms move together, by 1.05 and 0.96 Å, with its saddle at 0.41 eV; one from form B to form D, in which 2 atoms move, but not in step, by 3.43 and 0.97 Å, at 0.51 eV; one from form A to form D, in which 2 atoms move together, by 1.94 and 0.97 Å, at 0.58 eV; one from form C to form D, in which 2 atoms move together, by 2.03 and 2.00 Å, at 0.64 eV; one from form B to form D, in which 2 atoms move together, by 2.00 and 1.00 Å, at 0.65 eV. Of 40 candidate hops, 12 were followed to a saddle. The search dropped 3 of the 40 beforehand, for lying over about 5 eV halfway or for sliding to another resting place. As the potential relaxes them, without DFT, the hops that it followed to a saddle cross the crystal in the bc plane at 0.65 eV, which is at best an upper limit. That figure doesn't count as a value. Halfway along, and roughly relaxed by the potential in the smaller cell, 3 hops whose saddles weren't reached lie at 0.10 eV, 0.10 eV and 0.17 eV. The search broke down there, so that is no result. Their bands had their highest images at 0.69 eV, 0.66 eV and 0.94 eV when given up, which is no result either. Every barrier, place, length and energy here, but the perfect crystal's, comes from structures that the learned potential relaxed and DFT didn't. Fixed settings of the search for hops, unless a run says otherwise: BFGS relaxes the defect's forms to 0.015 eV/Å or for 150 steps, whichever comes first. Each hop is first relaxed halfway along, in up to 5 of the roomiest ways past the atoms in between. Only hops that may bear on a barrier, and a few more, get a band, by one of those ways. Another way gets one only if its middle lies below that band's top, so a lower way can be missed. A band starts with 5 to 9 images between its ends, and has springs of 1 eV/Å² and the improved tangent. FIRE moves it to 0.3 eV/Å or for 25 steps, and then, with its top image climbing and looser limits for the others, to 0.04 eV/Å or for 80 steps. A band that passes a resting place is split there. A top image that hasn't settled is then moved on its own, by BFGS. A hop is given up if its ends relax to other places, if over 0.12 eV/Å is left on its top image, or if an atom jumps over 2.2 Å between images. In a larger cell BFGS relaxes each form and saddle to 0.01 eV/Å or for 110 steps, with a saddle kept from moving along its unstable mode, or along its band if none is found. It counts as lost there if its fastest atom's distance to one of its 4 nearest neighbours changes by over 0.3 Å. Any band still running 120 minutes into the search is stopped, and so is any relaxation at 180 minutes. Fixed settings of the denser bands in PET-OMat: up to 12 hops that still have no saddle, and may decide the easiest path or the barrier that was asked for, get such bands from two starts, and keep the lower. Those have 7 to 35 images between their ends, whatever number the run has set, and springs of 5 eV/Å². FIRE moves them whole for up to 250 steps, and only then do their top images climb, by BFGS. They are given up 220 minutes into the search, and in this potential the search's other two limits on time are 180 minutes longer than usual. Within one search, any second potential only recalculates the energies, with no atom moved, and its figures aren't given here."]}, "run_times": {"this_calculation": ["The learned potential PET-OMat, relaxations and nudged elastic bands for an interstitial's hops, then single points of the smaller cell in MACE-MPA-0 (81 atoms, at least 12 paths, minima and saddles relaxed again with 321 atoms): 4.2 h on 16 vCPUs (AMD EPYC)."]}}